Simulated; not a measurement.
{"formula": "EuCu4P3", "space_group": "P4/mmm", "property": "relaxed structure and formation energy", "method": {"name": "r²SCAN", "program": "dft", "known_error": "On compounds other than oxides and halides in our tests, it missed measured formation enthalpies by 0.06 eV per atom and volumes by 1.6% on average. Its competing phases and elements may have used any of our builds. Put on one zero, their energies agreed within 0.13 meV per atom in nine of ten, but about one magnetic run in fifty ended in another state."}, "notes": ["A learned potential took the relaxation's first steps, and DFT finished it. No distortion of lower symmetry was looked for, except any that an order of spins or orbitals brings, so the crystal may be unstable against one.", "The hull is built from a list of measured and predicted phases of these elements, in the same method. Most of those were relaxed by a learned potential and then loosely by DFT, which in a few left the potential's cell as it was.", "In our tests the cohesive energies of 22 transition metals missed by 0.4 eV per atom on average, and a compound carries its elements' errors in proportion.", "The states at the Fermi level are averaged over about 0.1 eV.", "A label such as P1 counts that element's sites, in the structure's order.", "Our list of phases has no other structure of this formula, so none was compared.", "r²SCAN puts Eu's filled 4f levels too high, which narrows the gap of a compound of divalent Eu or closes it, and its volume can be 5% too small. It also binds trivalent Eu too weakly, by about 0.6 eV for each Eu atom beyond its usual error, in our test against measurement.", "r²SCAN can choose the wrong magnetic order in a metal."], "structure": {"cell": {"a": 4.011, "c": 7.426}, "sites": [["Eu", "1a", 0, 0, 0], ["Cu", "4i", 0, 0.5, 0.3255], ["P", "1b", 0, 0, 0.5], ["P", "2h", 0.5, 0.5, 0.1528]], "relaxed_in": "r²SCAN", "before_relaxation": {"source": "a measured one from the Crystallography Open Database", "space_group": "P4/mmm", "cell": {"a": 4.058, "c": 7.44}, "sites": [["Eu", "1a", 0, 0, 0], ["Cu", "4i", 0, 0.5, 0.3259], ["P", "1b", 0, 0, 0.5], ["P", "2h", 0.5, 0.5, 0.1492]]}}, "values": {"formation_energy_eV_per_atom": -0.514, "energy_above_hull_meV_per_atom": 0, "cohesive_energy_eV_per_atom": 4.0, "band_gap_eV": 0.0, "states_at_fermi_level_per_eV_per_atom": 0.3, "unenhanced_sommerfeld_coefficient_mJ_per_K2_per_mol_of_atoms": 0.7, "density_g_per_cm3": 6.94, "volume_Å3_per_atom": 14.93, "magnetic_order": "ferromagnetic", "kind_of_order_is_decided_in_this_method": true, "net_moment_μB_per_formula_unit": 6.64, "dimensions_of_bonding": 3, "is_polar": false, "nearest_neighbours_Å": {"P–P": 2.27, "Cu–P": 2.38, "Eu–P": 3.05}, "neighbours": {"Eu": "8 P at 3.05 Å and 8 Cu at 3.14 Å [2 more P at 3.71 Å]", "Cu": "4 P (2 at 2.38 and 2 at 2.39 Å), 5 Cu (1 at 2.59 and 4 at 2.84 Å) and 2 Eu at 3.14 Å [CuP₄ tetrahedron, angles 107 to 115°]", "P1": "8 Cu at 2.39 Å", "P2": "1 P at 2.27 Å, 4 Cu at 2.38 Å and 4 Eu at 3.05 Å"}, "lowest_mixture_of_other_formulas": [{"formula": "Eu2Cu6P5", "space_group": "I4/mmm", "share_of_atoms": 0.812, "formation_energy_eV_per_atom": -0.593, "structure_is_from": "the Materials Project"}, {"formula": "Cu2P", "space_group": "Fm-3m", "share_of_atoms": 0.188, "formation_energy_eV_per_atom": -0.123, "structure_is_from": "Alexandria"}], "energy_above_that_mixture_meV_per_atom": -10}, "measured": ["Measured at 293 K: a = 4.058 Å and c = 7.440 Å (Charkin et al., Inorganic Chemistry, 2012; COD 4330061). The relaxed volume is 2.5% smaller. In the measured cell, the relaxed fractional coordinates put every atom within 0.03 Å of its measured place. One P atom's nearest P in the measured crystal lies at 2.22 Å, and in the relaxed one those two lie 2.27 Å apart. Either the calculation or the measurement may be at fault, since published coordinates are often much less sure than the cell.", "Measured: volume 15.31 Å³/atom (293 K, diffraction)."], "notes_on_the_results": {"notes": ["Through its 8 P, Eu shares faces with 4 Eu, edges with 4 Eu and 8 Cu, and corners with 16 Cu. Through its 4 P, Cu shares edges with 2 Eu and 5 Cu, and corners with 4 Eu and 10 Cu (Cu–P–Cu 107 to 180°).", "The formation energy is relative to distorted bcc Eu (antiferromagnetic in r²SCAN), fcc Cu and black P (measured enthalpies usually start from red P or else from white P, which lies higher).", "The relaxed crystal is itself among the listed phases, one from the Materials Project, and the Materials Project or the COD lists a sample in its space group.", "Its electrons could fill whole bands, but these overlap the next by at least 1.45 eV."]}, "run_times": {"relaxation_and_ground_state": ["r²SCAN single point, 11 runs (spin-polarised): from 14 s (8 atoms, 400 k-points, light settings) to 29 s (16 atoms, 196 k-points, light settings) on 4 vCPUs, summing to 3.9 min.", "r²SCAN single point, 4 runs (spin-polarised): from 13 s (16 atoms, 192 k-points, light settings) to 33 s (32 atoms, 108 k-points, light settings) on 16 vCPUs (AMD EPYC), summing to 76 s.", "r²SCAN relaxation, 2 runs (spin-polarised, 4 steps): 13 s (8 atoms, 300 k-points) and 22 s (16 atoms, 392 k-points) on 16 vCPUs (AMD EPYC).", "r²SCAN single point with band energies (8 atoms, 784 k-points, bands at 186 k-points, spin-polarised): 12 s on 16 vCPUs (AMD EPYC).", "Together these used 48 vCPU-minutes."]}}